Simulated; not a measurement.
{"formula": "FeBrF3", "space_group": "P2_1", "property": "relaxed structure and formation energy", "method": {"name": "r²SCAN+U+rVV10 (U = 2.5 eV on Fe)", "program": "dft", "known_error": "On oxides and halides with a U in our tests, it missed measured formation enthalpies by 0.03 eV per atom and volumes by 2% on average; but in 131 F-rich crystals, r²SCAN+rVV10, mostly without a U, made every volume smaller than the measured one, by 6% on average. Its competing phases and elements may have used any of our builds. Put on one zero, their energies agreed within 0.13 meV per atom in nine of ten, but about one magnetic run in fifty ended in another state."}, "notes": ["A learned potential took the relaxation's first steps, and DFT finished it. No distortion of lower symmetry was looked for, except any that an order of spins or orbitals brings, so the crystal may be unstable against one.", "The hull is built from a list of measured and predicted phases of these elements, in the same method. Most of those were relaxed by a learned potential and then loosely by DFT, which in a few left the potential's cell as it was.", "The energies of the metals with a U, and of O₂, F₂ and Cl₂, each have a shift that is fitted to measured formation enthalpies.", "In our tests on fluorides of Cr and Co, the method favoured the metal's higher valence by about 0.2 eV per metal atom, which bears on the energy above the hull.", "The states at the Fermi level are averaged over about 0.1 eV.", "A label such as F1 counts that element's sites, in the structure's order.", "The formation energy is relative to Fe's fitted energy, solid Br₂ and F₂'s fitted energy.", "Our list of phases has no other structure of this formula, so none was compared.", "r²SCAN+U+rVV10 can choose the wrong magnetic order, or give one to a crystal that really has none."], "caution": "Some of these results are doubtful; see the notes after them.", "structure": {"cell": {"a": 5.396, "b": 4.967, "c": 6.821, "beta": 114.68}, "sites": [["Fe", "2a", 0.2227, 0, 0.4425], ["Br", "2a", 0.4556, 0.9054, 0.9542], ["F", "2a", 0.0713, 0.2785, 0.5565], ["F", "2a", 0.0884, 0.1008, 0.1692], ["F", "2a", 0.4266, 0.6794, 0.4492]], "relaxed_in": "r²SCAN+U+rVV10 (U = 2.5 eV on Fe)", "before_relaxation": {"source": "a calculated one from the Alexandria database", "space_group": "P2_1", "cell": {"a": 5.538, "b": 4.938, "c": 6.956, "beta": 109.05}, "sites": [["Fe", "2a", 0.2266, 0, 0.4473], ["Br", "2a", 0.4361, 0.8771, 0.9666], ["F", "2a", 0.0501, 0.2367, 0.5813], ["F", "2a", 0.1101, 0.1452, 0.1985], ["F", "2a", 0.4489, 0.6967, 0.4401]]}}, "values": {"formation_energy_eV_per_atom": -1.929, "energy_above_hull_meV_per_atom": 180, "band_gap_eV": 0.0, "states_at_fermi_level_per_eV_per_atom": 0.15, "unenhanced_sommerfeld_coefficient_mJ_per_K2_per_mol_of_atoms": 0.35, "density_g_per_cm3": 3.85, "volume_Å3_per_atom": 16.61, "magnetic_order": "antiferromagnetic", "kind_of_order_is_decided_in_this_method": true, "net_moment_μB_per_formula_unit": 0.0, "dimensions_of_bonding": 2, "is_polar": true, "nearest_neighbours_Å": {"Fe–F": 1.77, "Br–Br": 2.56}, "neighbours": {"Fe": "5 F at 1.77 to 1.94 Å [FeF₅ square pyramid]", "Br": "2 Br at 2.56 Å (152° apart)", "F1": "2 Fe at 1.93 Å (154° apart)", "F2": "1 Fe at 1.77 Å", "F3": "2 Fe at 1.92 and 1.94 Å (148° apart)"}, "shortest_distances_of_other_pairs_Å": {"Fe–Fe": 3.71}, "lowest_mixture_of_other_formulas": [{"formula": "FeF3", "space_group": "R-3c", "share_of_atoms": 0.8, "formation_energy_eV_per_atom": -2.635, "structure_is_from": "the Materials Project"}, {"formula": "Br2", "share_of_atoms": 0.2}], "energy_above_that_mixture_meV_per_atom": 180}, "notes_on_the_results": {"notes": ["Through its 5 F, Fe shares corners with 4 Fe (Fe–F–Fe 148 to 154°). That count leaves out Br.", "The strongest bonds, judged by their lengths, form layers and chains, and the shortest contact between those is Br–F at 3.07 Å.", "Without a learned potential's first steps, DFT ends in a similar structure, which isn't clearly lower.", "Occupations of the d shells' natural orbitals, out of 1 for each spin, with U = 2.5 eV on Fe: Fe, majority 0.99 × 5 and minority 0.21, 0.18, 0.13, 0.12, 0.07.", "The electrons with a U may settle in several states, and this is the lowest that a search found in this cell.", "It has no gap, as the valence and conduction bands overlap, by at least 0.23 eV.", "The crystal comes out as a metal with its U, which suits insulators: a U favours moments, and an order of charges or orbitals that would open a gap can be missed."]}, "run_times": {"relaxation_and_ground_state": ["The learned potential PET-OMat, first guess at the structure, which DFT may not use (10 atoms): 11 s on 4 vCPUs (Intel Xeon).", "r²SCAN+U+rVV10 single point, 12 runs: from 16 s (10 atoms, 36 k-points, spin-polarised, light settings) to 35 s (10 atoms, 48 k-points, spin-polarised) on 4 vCPUs (Intel Xeon), summing to 5.4 min.", "r²SCAN+U+rVV10 single point, 37 runs (spin-polarised, light settings): from 7 s (10 atoms, 160 k-points) to 45 s (20 atoms, 80 k-points) on 16 vCPUs, summing to 14 min.", "r²SCAN+U+rVV10 search for the lowest filling of the orbitals, 4 runs (spin-polarised, light settings): from 24 s (10 atoms, 20 k-points) to 99 s (20 atoms, 8 k-points) on 4 vCPUs (Intel Xeon), summing to 4.3 min.", "r²SCAN+U+rVV10 relaxation, 13 runs (spin-polarised): from 9 s (10 atoms, 100 k-points, 2 steps) to 3.4 min (10 atoms, 576 k-points, 9 steps) on 16 vCPUs, summing to 15 min.", "r²SCAN+U+rVV10 single point with band energies, 3 runs (20 atoms, 288 k-points, spin-polarised): from 86 s (bands at 218 k-points) to 2.2 min (bands at 10 k-points) on 16 vCPUs (Intel Xeon), summing to 5.2 min.", "Together these used 9.6 vCPU-hours."]}}